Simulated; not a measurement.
{"formula": "Li2AgOsCl8", "space_group": "P-1", "property": "orbital make-up of the electronic states", "method": {"name": "r²SCAN+rVV10, with Löwdin's projections of the states", "program": "our DFT code", "known_error": "In our tests on 61 crystals, our DFT code and VASP agreed within 0.05 eV on a centre and 1 point on a share nine times in ten, but another choice of orbitals often changes a share by 10 to 60% of itself, and typically moves a centre by 0.1 eV, or by 0.3 for an early metal's d and 0.7 for a metal's p."}, "notes": ["Our DFT code projects the states on free atoms' orbitals, made orthogonal by Löwdin's method, and our own script averages over energy, so counts and shares are approximate.", "A shell's centre is the mean energy of the middle 80% of its filled states, over all its element's atoms, and its marks are the means around their 10% and 90% points. Its count includes its share of the bonds, so a formally empty shell has one too.", "Energies are from the valence-band top, and states are counted down to −12 eV, or −17 for Cl 3p. A shell may have gaps between its marks, so its centre is a mean and needn't be a level. Weight in a distant band can pull a mark far out, and the centre too.", "The shares of the highest filled and the lowest empty state are means over any states that are degenerate with them. Those within 0.3 eV can differ, since a flatter band nearby can outweigh that state.", "The rest of the states lies in shells that aren't named, such as most elements' outer s, or in no orbital, as between the atoms. Most metals' empty p shells aren't projected on, so their neighbours' counts and shares take in part of that weight.", "These states are calculated without spin–orbit coupling, which would split Os 5d.", "The remaining notes are on the crystal's structure and ground state.", "Without a U, the gap in r²SCAN+rVV10 of a compound with moments on an open d shell can be several times too narrow.", "The magnetic orders were compared without spin–orbit coupling, which is strong on Os, and can change which is lowest.", "r²SCAN+rVV10 can choose the wrong magnetic order, or give one to a crystal that really has none."], "structure": {"cell": {"a": 6.087, "b": 6.198, "c": 7.961, "alpha": 68.82, "beta": 87.77, "gamma": 74.4}, "sites": [["Li", "2i", 0.451, 0.3219, 0.1838], ["Ag", "1a", 0, 0, 0], ["Os", "1b", 0, 0, 0.5], ["Cl", "2i", 0.0664, 0.2743, 0.2232], ["Cl", "2i", 0.1118, 0.2068, 0.6542], ["Cl", "2i", 0.3695, 0.7651, 0.5241], ["Cl", "2i", 0.3934, 0.7419, 0.0721]], "relaxed_in": "r²SCAN+rVV10", "starting_structure": "a calculated one from the Alexandria database"}, "values": {"filled_shells": {"Ag 4d": {"electrons_per_atom": 9.7, "centre_eV": -2.56, "lower_mark_eV": -4.1, "upper_mark_eV": -1.0}, "Os 5d": {"electrons_per_atom": 5.9, "centre_eV": -4.19, "lower_mark_eV": -5.9, "upper_mark_eV": -0.9}, "Cl 3p": {"electrons_per_atom": 5.4, "centre_eV": -3.01, "lower_mark_eV": -5.4, "upper_mark_eV": -1.3}}, "shares_within_0.3_eV_of_the_valence_band_top_percent": {"Cl 3p": 54, "Ag 4d": 36, "Os 5d": 7, "the rest": 3}, "shares_within_0.3_eV_of_the_conduction_band_bottom_percent": {"Os 5d": 54, "Cl 3p": 38, "Ag 4d": 6, "the rest": 2}, "shares_of_the_highest_filled_state_percent": {"Cl 3p": 56, "Ag 4d": 34, "Os 5d": 8, "the rest": 3}, "shares_of_the_lowest_empty_state_percent": {"Os 5d": 61, "Cl 3p": 32, "Ag 4d": 3, "the rest": 4}}, "ground_state": {"method": "r²SCAN+rVV10", "program": "our DFT code", "energy_above_hull_meV_per_atom": 42, "magnetic_order": "antiferromagnetic"}, "run_times": {"this_property": ["Our DFT code, r²SCAN+rVV10 single point with density of states (24 atoms, 4×4×4 k-mesh, 384-point k-mesh for the density of states, spin-polarised): 4.3 min on 16 vCPUs (Intel Xeon)."]}}